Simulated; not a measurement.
{"formula": "K3SmGa3B12S12I", "space_group": "P6_322", "property": "relaxed structure and ground state", "method": {"name": "vdW-DF-cx", "program": "VASP 6.6.1", "in_general": "The crystal is relaxed with density functional theory in VASP, a plane-wave PAW code, using vdW-DF-cx, a nonlocal van der Waals functional, with spin. DFT starts from a learned potential's guess (PET-MAD or PET-OMat) where that lies near the starting structure, and from the starting structure too where the guess goes far. A few collinear magnetic orders are tried wherever a moment survives, and the relaxation keeps the starting symmetry unless such an order lowers it. All this is at 0 K, for perfectly ordered crystals, without zero-point energy, spin–orbit coupling or a Hubbard U. VASP gives the energies, forces and stresses, and our own optimiser moves the atoms and the cell, with the stress corrected for the finite cutoff.", "caveats": ["Sm's empty 4f level may really lie below the conduction band, and narrow the gap.", "Holding 4f in the core can leave false steps in formation energy against La and Lu, which keep it in the valence. We haven't measured them in vdW-DF-cx. A frozen 4f shell overstates the lanthanides' contraction. In our r²SCAN tests against measured cells, insulators' volumes were typically 2% too large with Pr or Nd and 1 to 2% too small with Dy to Tm, against 0.5% too large with Y, La or Lu.", "Spin–orbit coupling, which is left out, may narrow this gap. In our tests on 207 iodides, pooled over methods from PBE and r²SCAN to hybrids and G₀W₀, it took 0.2 eV off the gap in the median, and up to 0.5.", "Our PAW files hold the 4f electrons of Sm in the core, as those of a trivalent ion, so its 4f moments and levels are left out unless a method treats that shell by name."]}, "notes": ["Sm is calculated as trivalent, with its 4f electrons held in the core, so their moment and levels are left out."], "structure": {"cell": {"a": 12.885, "c": 9.243}, "sites": [["K", "6g", 0.7829, 0, 0], ["Sm", "2c", "1/3", "2/3", 0.25], ["Ga", "6g", 0.4597, 0, 0], ["B", "12i", 0.2038, 0.5357, 0.7844], ["B", "12i", 0.2523, 0.5882, 0.6047], ["S", "12i", 0.0661, 0.3906, 0.8197], ["S", "12i", 0.1581, 0.5046, 0.4444], ["I", "2b", 0, 0, 0.25]], "relaxed_in": "vdW-DF-cx", "starting_structure": "a measured one from the Crystallography Open Database", "before_relaxation": {"space_group": "P6_322", "cell": {"a": 12.921, "c": 9.318}, "sites": [["K", "6g", 0.7851, 0, 0], ["Sm", "2c", "1/3", "2/3", 0.25], ["Ga", "6g", 0.4618, 0, 0], ["B", "12i", 0.2034, 0.5358, 0.7832], ["B", "12i", 0.2504, 0.5879, 0.6062], ["S", "12i", 0.0645, 0.393, 0.8205], ["S", "12i", 0.1592, 0.5067, 0.4459], ["I", "2b", 0, 0, 0.25]]}}, "values": {"volume_Å3_per_atom": 20.77, "density_g_per_cm3": 2.79, "formation_energy_eV_per_atom": -0.83, "band_gap_eV": 2.49, "least_direct_gap_eV": 2.51, "magnetic_order_without_4f_moments": "none"}, "measured": ["Measured at an unlisted temperature: a = 12.921 Å and c = 9.318 Å (Guo et al., Chemical Communications, 2009; COD 7104623). The relaxed volume is 1.4% smaller. In the measured cell, the relaxed fractional coordinates put every atom within 0.05 Å of its measured place."], "notes_on_the_results": {"notes": ["Relaxed K₃SmGa₃B₁₂S₁₂I: space group P6_322, 64 atoms in the primitive cell, 20.77 Å³ per atom, 2.79 g/cm³", "Neighbours: K has 4 S (2 at 3.25 and 2 at 3.54 Å) and 2 I at 3.63 Å [2 more S at 3.99 Å]. Sm has 6 S at 2.82 Å [SmS₆ octahedron, angles 84 to 100°]. Ga has 4 S (2 at 2.25 and 2 at 2.36 Å) [GaS₄ tetrahedron, angles 102 to 117°]. B1 and B2 have 5 B at 1.77 to 1.82 Å and 1 S at 1.85 to 1.88 Å. S1 has 1 B at 1.85 Å, 1 Ga at 2.25 Å (B–S–Ga 95°) and 1 K at 3.54 Å. S2 has 1 B at 1.88 Å, 1 Ga at 2.36 Å (B–S–Ga 95°), 1 Sm at 2.82 Å and 1 K at 3.25 Å. I has 6 K at 3.63 Å.", "Formation energy: −0.830 eV per atom, from bcc K (space group Im-3m), rhombohedral Sm (space group R-3m), α-Ga (space group Cmce), α-rhombohedral B (space group R-3m), orthorhombic S₈ (space group Fddd) and solid I₂ (space group Cmce).", "Holding 4f in the core can leave false steps in formation energy against La and Lu, which keep it in the valence. We haven't measured them in vdW-DF-cx. A frozen 4f shell overstates the lanthanides' contraction. In our r²SCAN tests against measured cells, insulators' volumes were typically 2% too large with Pr or Nd and 1 to 2% too small with Dy to Tm, against 0.5% too large with Y, La or Lu. Sm's empty 4f level may really lie below the conduction band, and narrow the gap.", "Magnetism: no moments survive from a start with parallel spins. Sm's 4f moment is left out, since its 4f electrons are held in the core.", "Band gap (vdW-DF-cx): 2.49 eV, indirect, from Γ to a point near k = (0, 0, 0.43). At their nearest, the two edges' k-points lie 0.29 Å⁻¹ apart. The least direct gap is 2.51 eV, at Γ. Spin–orbit coupling, which is left out, may narrow this gap. In our tests on 207 iodides, pooled over methods from PBE and r²SCAN to hybrids and G₀W₀, it took 0.2 eV off the gap in the median, and up to 0.5. Here k is in the reciprocal axes of the conventional cell."]}, "run_times": {"this_calculation": ["The learned potential PET-OMat, first guess at the structure, which DFT may not use (64 atoms): 14 s on 4 vCPUs (Intel Xeon).", "VASP, vdW-DF-cx single point, 2 runs (64 atoms): 8.3 min (2×2×2 k-mesh, spin-polarised, light settings) and 11 min (36 k-points) on 32 vCPUs.", "The learned potential PET-OMat, finite-difference Hessian to precondition DFT's relaxation (64 atoms): 11 s on 4 vCPUs (Intel Xeon).", "VASP, vdW-DF-cx relaxation (64 atoms, 2×2×2 k-mesh, 4 steps): 18 min on 32 vCPUs (Intel Xeon).", "VASP, vdW-DF-cx single point with band energies (64 atoms, 12 k-points, bands at 46 k-points): 28 min on 32 vCPUs (AMD EPYC).", "Together these used 35 vCPU-hours."]}}